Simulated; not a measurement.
{"formula": "CaC2S2O6F6", "space_group": "R-3", "property": "a calculation that gave no result", "of": {"calculation": "band gap's change with temperature"}, "method": {"name": "the non-adiabatic theory of Allen, Heine and Cardona, with r²SCAN's electrons and harmonic phonons from displaced atoms in a supercell", "program": "VASP 6.6.1, and our DFT code for the ground state and the response to a field"}, "notes": ["The remaining notes are on the crystal's structure and ground state.", "The gap in r²SCAN+rVV10 is typically 20 to 30% too narrow, by our tests."], "structure": {"cell": {"a": 5.236, "c": 31.18}, "sites": [["Ca", "3a", 0, 0, 0], ["C", "6c", 0, 0, 0.2182], ["S", "6c", 0, 0, 0.2773], ["O", "18f", 0.0536, 0.4098, 0.3778], ["F", "18f", 0.0325, 0.254, 0.204]], "relaxed_in": "r²SCAN+rVV10", "starting_structure": "a calculated one from the Materials Cloud three-dimensional crystals database, as copied in the data set Massive Atomic Diversity"}, "ground_state": {"method": "r²SCAN+rVV10", "program": "our DFT code", "energy_above_hull_meV_per_atom": 152, "magnetic_order": "none"}, "notes_on_the_results": {"notes": ["In r²SCAN it has a phonon of next to no energy away from Γ, so there are no harmonic vibrations to average over. So soft a mode depends on the functional and the meshes, and needn't mean that the crystal distorts. That phonon's wave vector is (0, 0.5, 1), in the reciprocal axes of the cell that is given.", "The vibrations are calculated without rVV10, in the cell that was relaxed with it, so this may come from the calculation and not from the crystal."]}, "run_times": {"this_calculation": ["Our DFT code, r²SCAN single point (17 atoms, 49 k-points): 7 s on 4 vCPUs (AMD EPYC).", "Our DFT code, r²SCAN DFPT permittivity and Born charges with their ground state (17 atoms, 49 k-points, further k-points of its own for the field's response): 8 s on 16 vCPUs (AMD EPYC).", "The learned potential PET-OMAD, relaxation, and quasi-harmonic phonons in supercells (17-atom unit cell): 3.5 min on 4 vCPUs (AMD EPYC).", "The learned potential PET-MAD, relaxation, and quasi-harmonic phonons in supercells (17-atom unit cell): 4.7 min on 4 vCPUs (AMD EPYC)."]}}